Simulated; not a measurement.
{"formula": "SnCl4·8H2O", "space_group": "C2/c", "property": "Bader charges", "method": {"name": "r²SCAN+rVV10, with Bader's analysis of the density", "program": "our DFT code", "known_error": "In our tests on over 100 crystals, our DFT code's and VASP's mean charges of an element differed by 0.01 e in the median, and by about 0.3 e at most, in perchlorates, where our DFT code's match a calculation with all the electrons."}, "notes": ["Sites are numbered by element in the order of the structure's list, and are given only where an element's atoms differ by 0.05 e or more.", "A Bader charge is not an oxidation state: in a salt it's usually smaller, and in an alloy it also counts how the atoms share the space.", "Our own script averages the atoms' charges, and gives any maximum of the density on a bond between two like atoms of a non-metal or metalloid to those atoms.", "The values leave out spin–orbit coupling.", "The remaining notes are on the crystal's structure and ground state.", "In a crystal of molecules, the gap in r²SCAN+rVV10 was typically 35 to 45% narrower than by G₀W₀ in our tests."], "structure": {"cell": {"a": 15.403, "b": 7.899, "c": 12.251, "beta": 120.65}, "sites": [["Sn", "4e", 0, 0.1258, 0.25], ["O", "8f", 0.0033, 0.0635, 0.6311], ["O", "8f", 0.1114, 0.3249, 0.9169], ["O", "8f", 0.173, 0.1145, 0.645], ["O", "8f", 0.2497, 0.3055, 0.8484], ["H", "8f", 0.0378, 0.169, 0.8828], ["H", "8f", 0.0681, 0.0886, 0.632], ["H", "8f", 0.0805, 0.436, 0.9041], ["H", "8f", 0.1579, 0.3277, 0.8831], ["H", "8f", 0.174, 0.1677, 0.5744], ["H", "8f", 0.2103, 0.1901, 0.7201], ["H", "8f", 0.1964, 0.2516, 0.0764], ["H", "8f", 0.2228, 0.0831, 0.1552], ["Cl", "8f", 0.0147, 0.3358, 0.116], ["Cl", "8f", 0.1805, 0.0963, 0.3822]], "relaxed_in": "r²SCAN+rVV10", "starting_structure": "a measured one from the Crystallography Open Database"}, "values": {"mean_charges_e": {"Sn": 2.32, "O": -1.27, "H": 0.64, "Cl": -0.62}, "charges_of_unlike_sites_e": {"O1": -1.3, "O2": -1.26, "O3": -1.25, "O4": -1.26, "H1": 0.67, "H2": 0.67, "H3": 0.61, "H4": 0.65, "H5": 0.61, "H6": 0.66, "H7": 0.63, "H8": 0.64}, "mean_basin_volumes_Å3": {"Sn": 11.5, "O": 17.7, "H": 1.8, "Cl": 32.2}}, "ground_state": {"method": "r²SCAN+rVV10", "program": "our DFT code", "energy_above_hull_meV_per_atom": 0, "magnetic_order": "none"}, "notes_on_the_results": {"notes": ["The basins leave out 3% of the cell, where the density is under 0.001 electrons per bohr³.", "The remaining notes are on the crystal's structure and ground state.", "Its volume ends 7% smaller than in the measured structure from which it began. The calculation leaves out thermal and zero-point expansion."]}, "run_times": {"this_property": ["Our DFT code, r²SCAN+rVV10 single point with Bader charges (58 atoms, 60 k-points): 25 s on 16 vCPUs (AMD EPYC)."]}}